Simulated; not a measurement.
{"material": "amorphous Zr₇₅Cu₂₅", "family": "amorphous metals", "design": {"base": "Zr", "second": "Cu", "second_percent": 25, "third": null, "third_percent": 0, "fourth": null, "fourth_percent": 0}, "nominal_atomic_percent": {"Cu": 25.0, "Zr": 75.0}, "method": "One cell of this glass, which learned potentials quenched from the melt and DFT then relaxed. One cell's values scatter about the glass's. So fast a quench leaves more disorder than a real glass has, and the composition may really crystallise or unmix. VASP then calculated the cells in r²SCAN at one k-point, without spin. A cell counts as relaxed if no force is over 0.15 eV/Å. For the moduli, our DFT code relaxed the atoms of this cell further, to a tolerance of 0.01 eV/Å, in r²SCAN at one k-point, at VASP's volume and with spin treated as in VASP. No atom moved by more than 0.06 Å. Our DFT code then relaxed the atoms again under each of six strains, at ±1%. A cell gives no moduli if an atom then moves by over 0.15 Å. One k-point is coarse for a metal, so a finer mesh could move the moduli either way. The moduli are Voigt's averages, an upper bound. Neighbours are counted within the mean of their solid-angle shells, and their means are over the atoms. The mean bond length averages each kind of bond's median. The formation energy is from the elements' crystals and molecules, whose runs had their own cutoff and k-meshes, with no correction.", "check_against_measurements": {"summary": "Against measurements on amorphous metals, this method's mean error, and its root-mean-square error in a change, were: density 3% high and 9% (31 cases); Young's modulus 9% low and 17% (58 cases, and 2 with no value). Over amorphous materials of all sorts, they were 1% high and 2% for 50 bond lengths, and 1% high and 13% for 53 coordination numbers. No formation energy or thermal conductivity was compared. Magnetisations were compared almost only for alloys rich in Fe, Co and Ni. The spins start parallel, so a dilute alloy can keep a moment here and really be no ferromagnet, as Co₄₅Y₅₅ did, with 0.12 T. Moduli for which DFT relaxed the atoms under strain, as here, weren't compared with measurements. In those that were, a learned potential proposed how the atoms shift, which relaxes them less fully, and so gives stiffer values. So this record's method is probably further below measured moduli, on average, than that comparison shows.", "properties": {"density": {"bar": "missed, with an error in a change of 9%, against a bar of 5.5% and 80% for predicting no change", "least_change_taken_as_resolved": "10%"}, "Young's modulus": {"bar": "unchecked", "least_change_taken_as_resolved": "22%"}}}, "atoms_in_the_cell": {"Cu": 26, "Zr": 77}, "density_g_per_cm3": 6.881, "youngs_modulus_gpa": 57.198, "mean_coordination": 12.388, "mean_bond_length_angstrom": 3.072, "formation_energy_ev_per_atom": 0.022, "bulk_modulus_gpa": 99.898, "shear_modulus_gpa": 20.362, "failures": [], "structure_from_the_learned_potential": {"cubic_cell_side_angstrom": 12.798, "positions_angstrom": {"Cu": [[7.075, 2.083, 4.209], [1.999, 11.17, 7.733], [3.594, 3.98, 7.784], [6.428, 4.576, 8.129], [3.559, 11.207, 9.597], [1.757, 6.905, 10.282], [11.546, 6.417, 0.696], [2.937, 2.578, 3.297], [11.119, 9.774, 3.01], [4.823, 3.601, 4.555], [9.135, 2.883, 11.671], [7.322, 12.29, 7.505], [3.714, 3.906, 12.372], [2.184, 6.919, 4.296], [10.944, 10.187, 8.544], [0.258, 0.806, 12.32], [9.31, 6.525, 12.321], [9.578, 0.866, 4.208], [0.449, 2.08, 10.286], [0.31, 0.491, 6.733], [9.793, 11.044, 4.73], [0.393, 7.859, 5.765], [3.019, 2.036, 5.92], [2.766, 10.6, 0.904], [7.022, 4.122, 5.699], [4.206, 12.683, 1.178]], "Zr": [[3.413, 8.594, 11.402], [7.341, 12.093, 4.806], [4.997, 2.391, 1.302], [3.408, 5.039, 2.495], [9.662, 3.597, 4.008], [12.071, 4.938, 8.777], [12.703, 7.515, 2.985], [11.282, 10.573, 11.202], [6.849, 1.011, 11.972], [1.537, 2.827, 0.792], [7.369, 7.205, 8.181], [5.489, 2.132, 6.959], [2.18, 12.266, 5.209], [2.933, 9.004, 5.71], [8.567, 9.967, 7.164], [9.847, 6.594, 3.057], [2.794, 8.068, 1.829], [10.689, 2.211, 9.05], [4.731, 11.681, 6.758], [0.477, 8.824, 12.732], [6.449, 9.979, 9.448], [11.859, 3.807, 11.85], [4.818, 6.055, 6.271], [1.804, 6.438, 7.674], [9.701, 4.407, 1.078], [12.627, 10.304, 6.377], [0.606, 2.233, 4.252], [4.934, 2.977, 10.183], [2.878, 0.896, 8.504], [4.362, 10.732, 3.482], [1.587, 11.32, 11.403], [10.416, 8.477, 5.206], [9.326, 4.731, 7.037], [5.653, 0.203, 9.415], [6.905, 4.299, 12.39], [1.863, 0.105, 2.242], [0.731, 9.236, 9.28], [8.233, 1.921, 1.743], [9.149, 8.672, 10.252], [11.954, 5.523, 5.495], [10.461, 12.429, 6.959], [2.051, 4.119, 10.326], [11.251, 2.525, 6.113], [12.302, 11.462, 1.06], [8.966, 12.264, 9.608], [11.811, 7.042, 10.907], [7.43, 6.968, 1.357], [7.783, 6.773, 5.141], [2.231, 4.565, 5.25], [3.079, 1.053, 11.614], [4.898, 11.291, 11.903], [5.171, 7.578, 3.544], [10.793, 7.455, 7.936], [10.396, 0.649, 12.014], [9.286, 5.353, 10.036], [5.961, 9.006, 5.999], [3.877, 8.835, 8.417], [8.056, 10.793, 12.177], [8.44, 1.722, 6.592], [12.012, 12.36, 4.046], [1.19, 10.076, 3.428], [9.564, 11.897, 2.022], [6.622, 12.119, 1.868], [7.721, 2.539, 9.386], [5.627, 9.249, 0.938], [4.514, 5.983, 9.665], [4.745, 0.857, 4.043], [1.447, 5.928, 0.033], [11.447, 1.756, 1.903], [1.01, 3.016, 7.606], [4.614, 6.258, 0.132], [12.731, 4.631, 2.564], [7.946, 9.382, 3.281], [6.85, 4.531, 2.944], [6.627, 7.56, 11.256], [10.067, 8.816, 0.717], [12.664, 12.501, 9.222]]}}, "structure_relaxed_by_dft": {"cubic_cell_side_angstrom": 12.794, "positions_angstrom": {"Cu": [[7.098, 2.119, 4.408], [2.031, 11.169, 7.713], [3.573, 3.954, 7.798], [6.435, 4.587, 8.104], [3.637, 11.22, 9.572], [1.793, 6.939, 10.312], [11.526, 6.373, 0.693], [2.897, 2.584, 3.305], [11.13, 9.752, 2.974], [4.75, 3.693, 4.596], [9.161, 2.993, 11.67], [7.276, 12.116, 7.447], [3.648, 3.91, 12.369], [2.196, 6.927, 4.239], [10.953, 10.161, 8.563], [0.263, 0.722, 12.35], [9.287, 6.507, 12.325], [9.663, 0.847, 4.306], [0.465, 2.088, 10.367], [0.383, 0.465, 6.738], [9.818, 11.024, 4.739], [0.372, 7.79, 5.842], [2.973, 2.019, 5.915], [2.74, 10.619, 0.858], [7.013, 4.16, 5.709], [4.204, 12.649, 1.212]], "Zr": [[3.467, 8.614, 11.368], [7.385, 12.139, 4.782], [4.962, 2.377, 1.256], [3.288, 5.013, 2.485], [9.626, 3.546, 4.005], [12.103, 4.987, 8.724], [12.687, 7.489, 2.962], [11.229, 10.551, 11.195], [6.912, 1.069, 11.951], [1.451, 2.818, 0.776], [7.358, 7.231, 8.231], [5.484, 2.104, 6.93], [2.221, 12.259, 5.144], [2.905, 8.975, 5.703], [8.582, 9.906, 7.164], [9.804, 6.576, 3.046], [2.82, 8.117, 1.718], [10.725, 2.159, 9.031], [4.676, 11.665, 6.697], [0.448, 8.809, 12.721], [6.399, 10.011, 9.437], [11.87, 3.859, 11.776], [4.819, 6.089, 6.315], [1.92, 6.475, 7.731], [9.6, 4.343, 1.094], [12.699, 10.3, 6.302], [0.583, 2.272, 4.258], [4.885, 2.879, 10.194], [2.878, 0.895, 8.477], [4.41, 10.778, 3.448], [1.601, 11.211, 11.316], [10.442, 8.493, 5.19], [9.299, 4.732, 6.984], [5.729, 0.257, 9.323], [6.829, 4.347, 12.309], [1.856, 0.15, 2.226], [0.709, 9.21, 9.107], [8.115, 1.852, 1.921], [9.116, 8.682, 10.29], [11.897, 5.497, 5.44], [10.551, 12.323, 7.008], [2.093, 4.124, 10.259], [11.276, 2.515, 6.133], [12.293, 11.429, 1.018], [8.976, 12.341, 9.596], [11.839, 7.013, 10.918], [7.377, 6.939, 1.39], [7.739, 6.823, 5.146], [2.169, 4.6, 5.357], [2.983, 0.998, 11.629], [4.943, 11.339, 11.906], [5.115, 7.469, 3.543], [10.761, 7.452, 7.946], [10.421, 0.751, 11.986], [9.342, 5.423, 10.007], [5.961, 9.036, 6.012], [3.9, 8.802, 8.41], [8.082, 10.877, 12.151], [8.494, 1.665, 6.766], [12.056, 12.321, 4.03], [1.225, 10.055, 3.394], [9.553, 11.926, 2.018], [6.652, 12.101, 1.852], [7.729, 2.649, 9.456], [5.676, 9.294, 0.987], [4.595, 5.963, 9.694], [4.786, 0.934, 3.974], [1.454, 5.892, 0.006], [11.4, 1.707, 1.932], [0.96, 2.955, 7.66], [4.602, 6.227, 0.11], [12.641, 4.596, 2.504], [7.975, 9.391, 3.299], [6.806, 4.517, 2.937], [6.6, 7.629, 11.256], [10.045, 8.796, 0.721], [12.677, 12.518, 9.298]]}}, "run_times": ["tight r²SCAN relaxation in our DFT code, 6 runs (97 to 103 atoms): 45 to 137 s each on 16 vCPUs (AMD EPYC).", "r²SCAN relaxations in our DFT code at a strain of each sign, 20 runs (97 to 103 atoms): 83 to 291 s each on 16 vCPUs (AMD EPYC, Intel Xeon)."]}